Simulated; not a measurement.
{"formula": "BaPd2F11", "space_group": "I4/mcm", "property": "band gap", "method": {"name": "HSE06, without phonons or spin–orbit coupling", "program": "dft", "known_error": "We have no test on such magnets, and in our tests on 44 magnetic insulators of 3d metals HSE06 missed the measured gap by 0.7 eV on average."}, "notes": ["The least direct gap is taken within one spin.", "Coordinates of k are in the reciprocal axes of the conventional cell.", "The remaining notes are on the crystal's structure and ground state.", "Without a U, r²SCAN can turn an insulating oxide or halide with moments into a metal.", "r²SCAN can give a metal moments that are too large, or that the real one lacks, and can choose the wrong order."], "caution": "The crystal's structure or ground state is in some doubt; see the notes after the results.", "values": {"band_gap_eV": 0.19, "gap_type": "indirect", "valence_top_at": "Γ", "conduction_bottom_at": "zone-boundary point k = (0, 0, 1)", "least_direct_gap_eV": 0.24, "least_direct_gap_at": "zone-boundary point k = (0, 0, 1)", "sizes_of_the_largest_moments_within_atomic_spheres_μB": {"Pd": 0.21, "F": 0.1}}, "structure": {"cell": {"a": 9.135, "c": 11.12}, "sites": [["Ba", "4a", 0, 0, 0.25], ["Pd", "8h", 0.1538, 0.6538, 0], ["F", "4d", 0, 0.5, 0], ["F", "8h", 0.2956, 0.7956, 0], ["F", "32m", 0.0519, 0.2411, 0.3794]], "relaxed_in": "r²SCAN", "starting_structure": "a calculated one from the Alexandria database"}, "ground_state": {"method": "r²SCAN", "program": "dft", "energy_above_hull_meV_per_atom": 40, "band_gap_eV": 0.0, "magnetic_order": "ferromagnetic", "kind_of_order_is_decided_in_this_method": false}, "notes_on_the_results": {"notes": ["Both edges belong to the minority spin.", "The remaining notes are on the crystal's structure and ground state.", "The magnetic order is undecided, since the lowest states are too close to rank with confidence.", "The ground state's Fermi level lies about 0.1 eV below a gap of about 1.7 eV, with 2 holes between them for every 28 atoms."]}, "run_times": {"this_property": ["HSE06 single point with band energies, 2 runs (28 atoms, 45 k-points, spin-polarised): 84 s (bands at 3 k-points) and 98 s (bands at 7 k-points) on 32 vCPUs.", "PBEsol+U single point (28 atoms, 2×2×2 k-mesh, spin-polarised): 12 s on 4 vCPUs (AMD EPYC).", "HSE06 single point (28 atoms, 45 k-points, spin-polarised): 83 s on 16 vCPUs (AMD EPYC).", "Together these used 2.0 vCPU-hours."]}}